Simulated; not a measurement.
{"formula": "Cm2GeCl2", "space_group": "P-3m1", "property": "electric field gradients and quadrupole couplings", "method": {"name": "r²SCAN+rVV10", "program": "dft", "known_error": "In our tests on 74 crystals, none a known magnet or with a U, 83 quadrupole couplings lay typically 10% from the measured ones, but small ones can be far off, and in four salts with nearly degenerate d orbitals Fe's Mössbauer splittings were mostly 1.6 to 3 times too large."}, "notes": ["The gradients are for atoms at rest. Vzz is the tensor's principal value of largest size. A coupling is the size of eQVzz/h, for the isotope's tabulated quadrupole moment Q (Stone, IAEA, INDC(NDS)-0833, 2021).", "Spin–orbit coupling is left out, which can move the gradients at and beside Cm. In our tests it moved some heavy elements' by next to nothing, and Bi's in Bi₂Se₃ by over half.", "The gradients are those of the magnetic state, whose order, uneven filling of the orbitals or slight distortion can give a site a gradient or an asymmetry that the structure's symmetry forbids. Where it makes a site's atoms differ, the largest is given. An NQR line leaves out the hyperfine field of that order, which would split it.", "The remaining notes are on the crystal's structure and ground state.", "Nearly all the compounds of Cm from which the hull is built are copies of like elements' compounds, so a missing competing phase is likelier than usual.", "r²SCAN+rVV10 can choose the wrong magnetic order, or give one to a crystal that really has none."], "caution": "The crystal's structure or ground state is in some doubt; see the notes after the results.", "values": {"sites": {"Cm": {"Vzz_1e21_V_per_m2": null}, "Ge": {"Vzz_1e21_V_per_m2": -1.16, "asymmetry": 0.23, "isotope": "73Ge", "quadrupole_coupling_size_MHz": 5.48, "highest_NQR_line_MHz": 0.91}, "Cl": {"Vzz_1e21_V_per_m2": -1.93, "asymmetry": 0.05, "Vzz_axis": "along c", "isotope": "35Cl", "quadrupole_coupling_size_MHz": 3.82, "highest_NQR_line_MHz": 1.91}}}, "structure": {"cell": {"a": 4.192, "c": 9.019}, "sites": [["Cm", "2d", "1/3", "2/3", 0.1819], ["Ge", "1a", 0, 0, 0], ["Cl", "2d", "1/3", "2/3", 0.6473]], "relaxed_in": "r²SCAN+rVV10", "starting_structure": "a guess, made by putting other elements into another crystal's structure, with its cell estimated from like compounds, by learned potentials and a fit to DFT's volumes"}, "ground_state": {"method": "r²SCAN+rVV10", "program": "dft", "energy_above_hull_meV_per_atom": 9, "magnetic_order": "antiferromagnetic"}, "notes_on_the_results": {"notes": ["In 10²¹ V/m², Vzz comes out as +12.0 (asymmetry 0.10) at Cm. That isn't given as a value, since the f shell may be partly filled, and this calculation can't be relied on for which of its orbitals are filled.", "By Löwdin's projections, Cl's p orbital along the axis of Vzz holds 1.82 electrons, and the two across it 1.79 each on average. These counts move charge from anions to cations, so they compare only between sites with like neighbours, and to about 0.03 electron. In our tests an imbalance of under 0.2 electron followed the gradient poorly.", "The remaining notes are on the crystal's structure and ground state.", "In r²SCAN+rVV10, a gap as narrow as this crystal's is often half the real one, or less."]}, "run_times": {"this_property": ["r²SCAN+rVV10 single point with electric field gradients (10 atoms, 432 k-points, spin-polarised): 67 s on 16 vCPUs (Intel Xeon).", "r²SCAN+rVV10 single point (10 atoms, 432 k-points, spin-polarised): 72 s on 16 vCPUs (Intel Xeon).", "Together these used 37 vCPU-minutes."]}}